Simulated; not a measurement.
{"series": "Reduction of Mn(III) with only water's ligands, at a net charge of q, to Mn(II), with no proton", "what_changes": "the net charge q, by protons", "about": "These values are gathered from the members' own records, and the series may have further members that aren't given here. A pair of members is compared in the methods that have both. The methods disagree on it if two put it in opposite orders, each by more than any stated margin, and it's otherwise too close to tell if one is within that margin. Signs are counted likewise. A percentage is null where the mean size is within the margin. Agreement between methods doesn't show that they're right.", "quantities": [{"quantity": "standard potential against the hydrogen electrode, in V, with 12 outer waters", "methods_and_checks": ["Single points in def2-TZVPD and SMD water, with any CCSD(T) in a local approximation (DLPNO) and near its basis limit, on B3LYP-D4's structures and vibrations of the lowest forms that a learned potential proposed, at 25 °C. Any CCSD(T) has ωB97M-V's outer waters. All methods share their arrangements, which scatter by about 6 kJ/mol a solute, so small differences between members may be chance. Against 76 potentials that were measured, or follow from measured constants, ωB97M-V's values with 12 outer waters were 0.20 V off on average (34% of their mean size), with a mean error of +0.12. The other methods' average misses were: PBE0-D3(BJ) 0.19, r²SCAN-D4 0.31, CCSD(T) 0.08 (on 12). Between like-charged cases that differ only in the ion or the ligand, the 104 changes were off by 35% of their measured mean size, and 96% of the 83 of 0.2 V or more had the right sign. Within one oxidation state, the 46 changes were off by 14% of their measured mean size, and 100% of the 35 of 0.2 V or more had the right sign. The check of ωB97M-V, whose marks were 0.3 V, 50% and 85%, was passed."], "members": [{"member": "q = +3", "note": "[Mn(H₂O)₆]³⁺ + e⁻ ⇌ [Mn(H₂O)₆]²⁺.", "ωB97M-V": 1.62, "PBE0-D3(BJ)": 1.53, "r²SCAN-D4": 0.96}, {"member": "q = +2", "note": "[Mn(OH)(H₂O)₅]²⁺ + e⁻ ⇌ [Mn(OH)(H₂O)₅]⁺. Its record lists a doubt.", "ωB97M-V": 1.03, "PBE0-D3(BJ)": 0.99, "r²SCAN-D4": 0.46}, {"member": "q = +1", "note": "[Mn(OH)₂(H₂O)₄]⁺ + e⁻ ⇌ [Mn(OH)₂(H₂O)₄].", "ωB97M-V": 0.53, "PBE0-D3(BJ)": 0.55, "r²SCAN-D4": 0.03}, {"member": "q = 0", "note": "[Mn(OH)₃(H₂O)₃] + e⁻ ⇌ [Mn(OH)₃(H₂O)₂]⁻ + H₂O.", "ωB97M-V": 0.11, "PBE0-D3(BJ)": 0.21, "r²SCAN-D4": -0.35}, {"member": "q = −1", "note": "[Mn(OH)₄(H₂O)₂]⁻ + e⁻ ⇌ [Mn(OH)₄]²⁻ + 2 H₂O. Its record lists a doubt.", "ωB97M-V": -0.31, "PBE0-D3(BJ)": -0.13, "r²SCAN-D4": -0.74}], "agreement": {"margin": 0.05, "all methods": {"on_each_member's_sign": {"agree": 3, "disagree": 1, "too_close_to_tell": 1}, "on_each_pair's_order": {"agree": 10, "disagree": 0}}, "PBE0-D3(BJ) against ωB97M-V": {"on_each_member's_sign": {"agree": 5, "disagree": 0}, "on_each_pair's_order": {"agree": 10, "disagree": 0}, "mean_difference": 0.034, "mean_absolute_difference_as_percent_of_the_mean_size": 11.9, "mean_absolute_difference_in_changes_between_members_as_percent_of_their_mean_size": 14.2}, "r²SCAN-D4 against ωB97M-V": {"on_each_member's_sign": {"agree": 3, "disagree": 1, "too_close_to_tell": 1}, "on_each_pair's_order": {"agree": 10, "disagree": 0}, "mean_difference": -0.524, "mean_absolute_difference_as_percent_of_the_mean_size": 72.8, "mean_absolute_difference_in_changes_between_members_as_percent_of_their_mean_size": 11.9}}}, {"quantity": "standard potential against the hydrogen electrode, in V, with no outer waters", "methods_and_checks": ["Single points in def2-TZVPD and SMD water, with any CCSD(T) in a local approximation (DLPNO) and near its basis limit, on B3LYP-D4's structures and vibrations of the lowest forms that a learned potential proposed, at 25 °C. Each species' form was chosen by ωB97M-V, allowing for outer waters, and so needn't be its lowest without them, or in another method. Against 76 potentials that were measured, or follow from measured constants, ωB97M-V's values with no outer waters were 0.47 V off on average (83% of their mean size), with a mean error of +0.43. The other methods' average misses were: PBE0-D3(BJ) 0.36, r²SCAN-D4 0.27, LC-ωPBE-D3(BJ) 0.44, CCSD(T) 0.29 (on 12). Between like-charged cases that differ only in the ion or the ligand, the 104 changes were off by 29% of their measured mean size, and 99% of the 83 of 0.2 V or more had the right sign. Within one oxidation state, the 46 changes were off by 18% of their measured mean size, and 100% of the 35 of 0.2 V or more had the right sign. The check of ωB97M-V, whose marks were 0.3 V, 50% and 85%, was missed."], "members": [{"member": "q = +3", "note": "[Mn(H₂O)₆]³⁺ + e⁻ ⇌ [Mn(H₂O)₆]²⁺.", "ωB97M-V": 2.62, "PBE0-D3(BJ)": 2.4, "r²SCAN-D4": 1.93, "LC-ωPBE-D3(BJ)": 2.44}, {"member": "q = +2", "note": "[Mn(OH)(H₂O)₅]²⁺ + e⁻ ⇌ [Mn(OH)(H₂O)₅]⁺. Its record lists a doubt.", "ωB97M-V": 1.3, "PBE0-D3(BJ)": 1.06, "r²SCAN-D4": 0.58, "LC-ωPBE-D3(BJ)": 1.11}, {"member": "q = +1", "note": "[Mn(OH)₂(H₂O)₄]⁺ + e⁻ ⇌ [Mn(OH)₂(H₂O)₃] + H₂O.", "ωB97M-V": 0.55, "PBE0-D3(BJ)": 0.33, "r²SCAN-D4": -0.19, "LC-ωPBE-D3(BJ)": 0.42}, {"member": "q = 0", "note": "[Mn(OH)₃(H₂O)₃] + e⁻ ⇌ [Mn(OH)₃(H₂O)]⁻ + 2 H₂O.", "ωB97M-V": 0.02, "PBE0-D3(BJ)": -0.18, "r²SCAN-D4": -0.74, "LC-ωPBE-D3(BJ)": -0.08}, {"member": "q = −1", "note": "[Mn(OH)₄(H₂O)₂]⁻ + e⁻ ⇌ [Mn(OH)₄]²⁻ + 2 H₂O. Its record lists a doubt.", "ωB97M-V": -0.38, "PBE0-D3(BJ)": -0.62, "r²SCAN-D4": -1.17, "LC-ωPBE-D3(BJ)": -0.53}], "agreement": {"margin": 0.05, "all methods": {"on_each_member's_sign": {"agree": 3, "disagree": 1, "too_close_to_tell": 1}, "on_each_pair's_order": {"agree": 10, "disagree": 0}}, "PBE0-D3(BJ) against ωB97M-V": {"on_each_member's_sign": {"agree": 4, "disagree": 0, "too_close_to_tell": 1}, "on_each_pair's_order": {"agree": 10, "disagree": 0}, "mean_difference": -0.224, "mean_absolute_difference_as_percent_of_the_mean_size": 23.0, "mean_absolute_difference_in_changes_between_members_as_percent_of_their_mean_size": 1.4}, "r²SCAN-D4 against ωB97M-V": {"on_each_member's_sign": {"agree": 3, "disagree": 1, "too_close_to_tell": 1}, "on_each_pair's_order": {"agree": 10, "disagree": 0}, "mean_difference": -0.74, "mean_absolute_difference_as_percent_of_the_mean_size": 76.0, "mean_absolute_difference_in_changes_between_members_as_percent_of_their_mean_size": 3.3}, "LC-ωPBE-D3(BJ) against ωB97M-V": {"on_each_member's_sign": {"agree": 4, "disagree": 0, "too_close_to_tell": 1}, "on_each_pair's_order": {"agree": 10, "disagree": 0}, "mean_difference": -0.15, "mean_absolute_difference_as_percent_of_the_mean_size": 15.4, "mean_absolute_difference_in_changes_between_members_as_percent_of_their_mean_size": 3.2}}}]}